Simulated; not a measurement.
{"formula": "Ag2CdSiO4", "space_group": "I-4", "property": "effective masses", "method": {"name": "r²SCAN without spin–orbit coupling or phonons, as the bare bands' conductivity masses, averaged over each edge's carriers at 300 K", "program": "The DFT code and BoltzTraP2 26.3.1"}, "notes": ["A carrier's mass is the harmonic mean over directions.", "The distance to the next band is the least at one k-point, among the states within 0.1 eV of the edge.", "Coordinates of k are in the reciprocal axes of the conventional cell.", "The remaining notes are on the crystal's structure and ground state.", "r²SCAN puts Cu's and Ag's filled d levels too high, so such a compound's gap is typically 0.8 to 1.5 eV too narrow, and can close."], "caution": "Some of these results are doubtful; see the notes after them.", "values": {"electron_mass_mₑ": 0.35, "electron_masses_by_direction_mₑ": {"in the ab plane": 0.35, "along c": 0.36}, "electron_density_of_states_mass_mₑ": 0.34, "effective_density_of_conduction_states_at_300_K_per_cm3": 5.1e+18, "conduction_bottom_at": "Γ", "distance_to_the_next_conduction_band_eV": "over 5", "hole_mass_mₑ": 1.3, "hole_masses_by_direction_mₑ": {"in the ab plane": 1.1, "along c": 2.7}, "hole_density_of_states_mass_mₑ": 1.4, "effective_density_of_valence_states_at_300_K_per_cm3": 4.1e+19, "valence_top_at": "zone-boundary point k = (0, 0, 1)", "distance_to_the_next_valence_band_eV": 0.99}, "structure": {"cell": {"a": 5.837, "c": 6.243}, "sites": [["Ag", "2a", 0, 0, 0], ["Ag", "2c", 0, 0.5, 0.25], ["Cd", "2b", 0, 0, 0.5], ["Si", "2d", 0, 0.5, 0.75], ["O", "8g", 0.1512, 0.3277, 0.5978]], "relaxed_in": "r²SCAN", "starting_structure": "a calculated one from the Alexandria database"}, "ground_state": {"method": "r²SCAN", "program": "dft", "energy_above_hull_meV_per_atom": 73, "magnetic_order": "none"}, "notes_on_the_results": {"notes": ["Electrons, whose edge lies at Γ: 0.35 mₑ in the ab plane and 0.36 along c, with a harmonic mean of 0.35. Their density-of-states mass, with all bands and valleys, is 0.34 mₑ. At the edge's own wavevector, the next band lies 5.19 eV higher. Among the states within 0.1 eV of the edge, that vertical distance falls to about 5.04 eV.", "The gap of these bands, 0.25 eV, is well under HSE06's with spin–orbit coupling, 1.23, so their edges may be other states than the real ones, or have other shapes."], "on_the_method": {"known_error": "These bands' gap is far from HSE06's, which our tests don't cover, and a light band's mass can then be off by a factor of two or more."}}, "run_times": {"this_property": ["r²SCAN single point with band energies, 4 runs (8 atoms, 6×6×6 k-mesh): from 8 s (bands at 40 k-points) to 19 s (bands at 156 k-points) on 4 vCPUs (AMD EPYC), summing to 53 s.", "r²SCAN single point with band energies, 2 runs (8 atoms, 6×6×6 k-mesh, bands at 320 k-points): 6 to 7 s each on 16 vCPUs (AMD EPYC).", "BoltzTraP2, band interpolation and Boltzmann transport (8 atoms, 2 bands, 362 irreducible k-points): 28 s on 4 vCPUs (AMD EPYC).", "Together these used 8.9 vCPU-minutes."]}}